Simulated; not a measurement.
{"formula": "CoSi3P3", "space_group": "P2_1", "property": "orbital make-up of the electronic states", "method": {"name": "r²SCAN, with Löwdin's projections of the states", "program": "our DFT code", "known_error": "In our tests on 61 crystals, our DFT code and VASP agreed within 0.05 eV on a centre and 1 point on a share nine times in ten, but another choice of orbitals often changes a share by 10 to 60% of itself, and typically moves a centre by 0.1 eV, or by 0.3 for an early metal's d and 0.7 for a metal's p."}, "notes": ["Our DFT code projects the states on free atoms' orbitals, made orthogonal by Löwdin's method, and our own script averages over energy, so counts and shares are approximate.", "A shell's centre is the mean energy of the middle 80% of its filled states, over all its element's atoms, and its marks are the means around their 10% and 90% points. Its count includes its share of the bonds, so a formally empty shell has one too.", "Energies are from the valence-band top, and states are counted down to −12 eV, or −17 for Si 3p and P 3p. A shell may have gaps between its marks, so its centre is a mean and needn't be a level. Weight in a distant band can pull a mark far out, and the centre too.", "The shares of the highest filled and the lowest empty state are means over any states that are degenerate with them. Those within 0.3 eV can differ, since a flatter band nearby can outweigh that state.", "The rest of the states lies in shells that aren't named, such as most elements' outer s, or in no orbital, as between the atoms. Most metals' empty p shells aren't projected on, so their neighbours' counts and shares take in part of that weight.", "The remaining notes are on the crystal's structure and ground state.", "The gap in r²SCAN is typically 20 to 30% too narrow, by our tests."], "structure": {"cell": {"a": 5.903, "b": 5.712, "c": 12.747, "beta": 90.09}, "sites": [["Co", "2a", 0.0077, 0, 0.3784], ["Co", "2a", 0.4811, 0.0687, 0.8852], ["Si", "2a", 0.0633, 0.5362, 0.9276], ["Si", "2a", 0.0792, 0.3691, 0.4542], ["Si", "2a", 0.1734, 0.505, 0.1805], ["Si", "2a", 0.3613, 0.9502, 0.4272], ["Si", "2a", 0.3723, 0.9707, 0.7227], ["Si", "2a", 0.473, 0.9374, 0.1717], ["P", "2a", 0.0253, 0.1264, 0.6738], ["P", "2a", 0.124, 0.1422, 0.9264], ["P", "2a", 0.1315, 0.1106, 0.2196], ["P", "2a", 0.3463, 0.5777, 0.6797], ["P", "2a", 0.4134, 0.6971, 0.9507], ["P", "2a", 0.4391, 0.5527, 0.4277]], "relaxed_in": "r²SCAN", "starting_structure": "a calculated one from the Materials Project"}, "values": {"filled_shells": {"Co 3d": {"electrons_per_atom": 8.0, "centre_eV": -1.61, "lower_mark_eV": -3.6, "upper_mark_eV": -0.5}, "Si 3p": {"electrons_per_atom": 2.6, "centre_eV": null, "lower_mark_eV": null, "upper_mark_eV": -0.8}, "P 3p": {"electrons_per_atom": 3.6, "centre_eV": -3.77, "lower_mark_eV": -8.1, "upper_mark_eV": -0.9}}, "shares_within_0.3_eV_of_the_valence_band_top_percent": {"Co 3d": 34, "P 3p": 32, "Si 3p": 24, "the rest": 10}, "shares_within_0.3_eV_of_the_conduction_band_bottom_percent": {"Co 3d": 27, "Si 3p": 25, "P 3p": 17, "the rest": 32}, "shares_of_the_highest_filled_state_percent": {"P 3p": 41, "Si 3p": 31, "Co 3d": 15, "the rest": 12}, "shares_of_the_lowest_empty_state_percent": {"Si 3p": 26, "Co 3d": 25, "P 3p": 12, "the rest": 38}}, "ground_state": {"method": "r²SCAN", "program": "our DFT code", "energy_above_hull_meV_per_atom": 0, "magnetic_order": "none"}, "notes_on_the_results": {"notes": ["Part of Si 3p lies far down, among the s bands, which pull its lower mark down to −11.3 eV, and can pull its centre too, which comes out at −4.27 eV, so neither is given as a value."]}, "run_times": {"this_property": ["Our DFT code, r²SCAN single point with density of states (28 atoms, 75 k-points, 500-point k-mesh for the density of states): 91 s on 16 vCPUs (AMD EPYC)."]}}